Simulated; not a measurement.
{"subject": "Segregation of S to the coincidence interface of Rh(111) with O-terminated α-quartz SiO2(0001)", "series": ["Guests at the coincidence interface of Rh(111) with O-terminated α-quartz SiO2(0001), in which the guest changes", "S at the interfaces of Rh (fcc), in which the other material or the faces that meet changes"], "method": "Plane-wave PAW r²SCAN, at a cutoff of 540 eV, with no spin–orbit coupling, zero-point energy or entropy. The periodic cell has 160 sites and one guest for every 0.81 nm² of the interface, 9.7 Å from its images. Its size is fixed, and its second interface, whose atoms are held, is 14.8 Å away across the Rh. The learned potential PET-MAD proposed forms at the interface from 100 starts. r²SCAN relaxed 8 of those forms, mostly the likeliest to be lowest. The perfect crystal, in a cell of 108 sites, was searched likewise. The starts had the guest both on sites and in holes, and an atom that it replaces goes to the perfect crystal. A guest beside a vacancy wasn't tried, and a large one may lie lower there. Nor was it tried on the sites of the SiO2 or inside that, where it may lie lower. Relaxations ran to 0.015 eV/Å, looser than the program's default, on 6 k-points with a Gaussian smearing of 0.25 eV. Each energy is a single point on 28 k-points, at a smearing of 0.15 eV, with a search for lower electronic states, extrapolated to no smearing. In those the program solves a few k-points and interpolates to the rest, which isn't its default, and the search's trials take a coarser mesh. The other cells' meshes are about as dense. The other methods are such single points on r²SCAN's lowest structures, scaled to their own volume of Rh: PBEsol (510 eV, lengths × 0.9943) and RPBE (510 eV, lengths × 1.0142). Neighbours are an element's atoms up to 1.25 times as far as its nearest. A segregation energy is a form's energy less that of the guest's lowest form in the perfect crystal, so a negative one means that the interface binds it. Whether the guest would dissolve or precipitate isn't tested.", "known_errors": "In our tests on 6 cases at interfaces, twice the area moved the lowest segregation energy by 0.04 eV on average (8% of the mean size, and at most 0.11 eV), and the change in the work of separation by 0.07 eV on average (8% of the mean size, and at most 0.18 eV). Harder searches on other potentials found a form over 0.05 eV lower, in the bulk or at the interface, in none of 20 random cases, and on the faces in 4 of 20. None of those tests had a compound wire or SiO2. ", "lab_check": "Too few measurements could be compared to pass or fail our segregation energies at interfaces. Against the only one, a loosely measured enthalpy at Al's interface with Al₂O₃, r²SCAN bound the guest too weakly, by 57% of the measured size.", "clean_interface": {"method": "r²SCAN", "surface_cells_of_wire_and_partner": [13, 4], "angle_between_their_shortest_lattice_vectors_deg": 13.9, "wire_strain_percent": 0, "partner_principal_strains_percent": [-1.5, -1.5], "wire_thickness_A": 14.8, "partner_thickness_A": 11.1, "wire_atoms_in_a_full_layer": 13, "wire_atoms_added_at_the_interface": 1, "wires_outer_layers": [{"atoms": 1, "spacing_from_the_partners_first_layer_A": -0.61}, {"atoms": 13, "spacing_from_the_partners_first_layer_A": 1.71}], "pairs_across_the_interface": {"Rh-O": {"shortest_A": 1.97, "within_2.5_A": {"pairs_per_nm2": 20.9, "mean_A": 2.13}}, "Rh-Si": {"shortest_A": 2.73, "within_3.04_A": {"pairs_per_nm2": 3.7, "mean_A": 2.9}}}, "parted_face": "The faces keep the interface's own arrangement or number of atoms, so they aren't both perfect.", "work_of_adhesion_against_a_perfect_face_J_m2": 3.69, "work_of_parting_one_layer_within_the_wire_J_m2": 4.72, "bonds_that_the_partners_bare_face_formed_A": {"O-O": [1.61, 1.61, 1.61, 1.61]}, "found_by": "learned potentials' searches over translations and the number of the wire's atoms, with the lowest forms relaxed in r²SCAN. The orientation and termination were chosen, and the interface was kept sharp."}, "in_the_perfect_crystal": [{"form": "in place of Rh", "r²SCAN": {"site_without_the_guest": {"neighbours": "12 Rh at a mean 2.69 Å", "Voronoi_volume_A3": 13.7}, "guest_off_that_site_A": 0.58, "guest_to_neighbours_A": {"Rh": [2.33, 2.33, 2.34, 2.34, 2.76, 2.76, 2.77, 2.77]}, "guest_Voronoi_volume_A3": 13.6, "largest_move_of_the_host_A": 0.03, "guest_Bader_charge_e": -0.33}}, {"form": "interstitial", "r²SCAN": {"nearest_site_of_the_clean_cell_A": 1.9, "guest_to_neighbours_A": {"Rh": [2.13, 2.13, 2.13, 2.13, 2.13, 2.13]}, "guest_Voronoi_volume_A3": 9.7, "largest_move_of_the_host_A": 0.23, "guest_Bader_charge_e": -0.2, "above_the_lowest_eV": 0.86}}], "at_the_interface": [{"form": "in place of Rh, 0.9 Å from the plane (the roomiest site)", "such_places_per_nm2": 1.23, "r²SCAN": {"site_without_the_guest": {"neighbours": "1 O at a mean 2.27 Å and 9 Rh at a mean 2.69 Å", "Voronoi_volume_A3": 14.9}, "guest_off_that_site_A": 0.53, "guest_to_neighbours_A": {"Rh": [2.31, 2.33, 2.34, 2.36, 2.72, 2.83]}, "guest_Voronoi_volume_A3": 15.8, "largest_move_of_the_host_A": 0.89, "guest_Bader_charge_e": -0.33, "segregation_energy_eV": -1.95}}, {"form": "in place of Rh, 1.0 Å from the plane", "such_places_per_nm2": 1.23, "r²SCAN": {"site_without_the_guest": {"neighbours": "1 O at a mean 2.17 Å and 9 Rh at a mean 2.66 Å", "Voronoi_volume_A3": 13.6}, "guest_off_that_site_A": 0.58, "guest_to_neighbours_A": {"Rh": [2.28, 2.29, 2.31, 2.32, 2.81, 2.81], "O": [2.95, 3.03, 3.32]}, "guest_Voronoi_volume_A3": 14.2, "largest_move_of_the_host_A": 0.37, "guest_Bader_charge_e": -0.29, "segregation_energy_eV": -1.71}}, {"form": "in place of Rh, 1.0 Å from the plane", "such_places_per_nm2": 1.23, "r²SCAN": {"site_without_the_guest": {"neighbours": "1 O at a mean 2.27 Å and 9 Rh at a mean 2.69 Å", "Voronoi_volume_A3": 14.8}, "guest_off_that_site_A": 0.6, "guest_to_neighbours_A": {"Rh": [2.26, 2.28, 2.33, 2.67], "O": [3.04, 3.44, 3.45, 3.48, 3.72, 3.79]}, "guest_Voronoi_volume_A3": 15.6, "largest_move_of_the_host_A": 0.32, "guest_Bader_charge_e": -0.3, "segregation_energy_eV": -1.7}}, {"form": "in place of Rh, 1.1 Å from the plane", "such_places_per_nm2": 1.23, "r²SCAN": {"site_without_the_guest": {"neighbours": "1 O at a mean 2.27 Å and 9 Rh at a mean 2.67 Å", "Voronoi_volume_A3": 14.5}, "guest_off_that_site_A": 0.6, "guest_to_neighbours_A": {"Rh": [2.25, 2.31, 2.34, 2.42, 2.8], "O": [2.93, 3.12, 3.47, 3.5]}, "guest_Voronoi_volume_A3": 15.0, "largest_move_of_the_host_A": 0.21, "guest_Bader_charge_e": -0.27, "segregation_energy_eV": -1.56}}, {"form": "in place of Rh, 0.9 Å from the plane", "such_places_per_nm2": 1.23, "r²SCAN": {"site_without_the_guest": {"neighbours": "1 O at a mean 2.19 Å, 9 Rh at a mean 2.69 Å and 1 Si at a mean 2.95 Å", "Voronoi_volume_A3": 13.7}, "guest_off_that_site_A": 0.52, "guest_to_neighbours_A": {"Rh": [2.27, 2.29, 2.33, 2.4, 2.78, 2.82], "O": [2.89, 3.01]}, "guest_Voronoi_volume_A3": 14.2, "largest_move_of_the_host_A": 0.5, "guest_Bader_charge_e": -0.3, "segregation_energy_eV": -1.46}}, {"form": "in place of Rh, 1.1 Å from the plane", "such_places_per_nm2": 1.23, "r²SCAN": {"site_without_the_guest": {"neighbours": "10 Rh at a mean 2.63 Å and 3 O at a mean 3.00 Å", "Voronoi_volume_A3": 13.6}, "guest_off_that_site_A": 0.59, "guest_to_neighbours_A": {"Rh": [2.24, 2.26, 2.29, 2.47, 2.53], "O": [2.96, 2.99, 3.02, 3.39, 3.5, 3.65]}, "guest_Voronoi_volume_A3": 13.6, "largest_move_of_the_host_A": 0.11, "guest_Bader_charge_e": -0.26, "segregation_energy_eV": -1.39}}, {"form": "in place of Rh, 1.3 Å from the plane (the tightest site)", "such_places_per_nm2": 1.23, "r²SCAN": {"site_without_the_guest": {"neighbours": "2 O at a mean 2.09 Å and 9 Rh at a mean 2.76 Å", "Voronoi_volume_A3": 13.0}, "guest_off_that_site_A": 0.76, "guest_to_neighbours_A": {"Rh": [2.25, 2.31, 2.32, 2.33, 2.69, 2.76], "O": [2.75, 2.8]}, "guest_Voronoi_volume_A3": 13.6, "largest_move_of_the_host_A": 0.44, "guest_Bader_charge_e": -0.22, "segregation_energy_eV": -0.67}}], "lowest_form": {"segregation_energy_eV": {"r²SCAN": -1.95, "PBEsol": -1.97, "RPBE": -1.91}, "agreement": "The methods agree on the sign. In r²SCAN, PBEsol and RPBE the interface binds the guest. They span 0.06 eV, or 3% of the largest."}, "cohesion": {"method": "The cell is parted between its two materials by 13 Å of vacuum, with a dipole correction, and relaxed. The change in the work of separation is the guest's energy on the faces less that in its lowest form at the interface (Rice and Wang's measure), so a positive one strengthens it and a negative one embrittles it. This is ideal brittle parting, with no plasticity, and it matters only as far as the guest gathers there. r²SCAN relaxed 5 of the potential's forms on the faces. Some places that would also draw an added Rh atom out of the perfect crystal aren't counted for an added guest. The two materials stay joined at the cell's second interface.", "lab_check": "This sort missed its lab check, of the sign of a guest's effect on adhesion. With the guest in the lowest form that counted on either face, r²SCAN (in some cases r²SCAN+rVV10) had the right sign in 12 of 13 cases where it lowers a measured adhesion, and in 6 of 11 where it raises one (3 of 11 before we found values on oxides' faces unsound, and stopped counting them). With the guest kept on the wire's face those were 9 of 13 and 9 of 11. Most of the measurements are loose, and a bare face can be far more reactive than a real one.", "doubts": ["The bare oxygen-rich face is far more reactive than a real one, and the lowest way of pairing its oxygens wasn't searched for.", "Some of these results are doubtful; see the notes after them."], "with_the_guest_on_the_face_of_the_wire": {"form": "0.2 Å beneath the outermost plane of the face of Rh, which is only of adatoms, with one Rh site left empty 1.6 Å away", "r²SCAN": {"site_without_the_guest": {"neighbours": "3 Rh at a mean 2.45 Å"}, "guest_off_that_site_A": 1.56, "guest_to_neighbours_A": {"Rh": [2.24, 2.24, 2.25]}, "largest_move_of_the_host_A": 0.11, "guest_Bader_charge_e": -0.3, "change_in_work_function_eV": 0.59, "segregation_energy_eV": -4.96}, "change_in_work_of_separation_eV_per_guest": {"r²SCAN": -3.01, "PBEsol": -3.16, "RPBE": -2.71}, "at_this_coverage": {"r²SCAN": {"J_m2": -0.59, "percent_of_the_clean_work": -14.9}}, "agreement": "The methods agree on the sign. In r²SCAN, PBEsol and RPBE it lowers the work of this parting, which may not be the easiest. They span 0.45 eV, or 14% of the largest."}, "with_the_guest_on_the_face_of_the_other_material": "No value is given. That parting may be the easier one.", "notes_on_the_results": {"doubts": ["In r²SCAN, on the faces, the cell without the guest is magnetic, which may be an artefact.", "So its faces are metastable, and the value of a guest that disturbs them is unsure by up to about 3.2 eV.", "The clean cell has one extra Rh atom in a pocket of the oxide, which the cut leaves as a loosely bound adatom. "]}}, "structure": {"about": "The lowest form at the interface, relaxed in r²SCAN, in Å, from the guest outwards. The interface is normal to z.", "cell": [[9.406, 2.327, 0.0], [-6.718, 6.982, 0.0], [1.248, 0.172, 25.909]], "atoms": "S 0.00 0.00 0.00; Rh 0.96 -2.08 0.33; Rh 2.31 0.23 0.17; Rh -0.42 -1.31 -1.89; Rh 0.92 1.04 -1.90; Rh -1.78 -2.04 0.29; Rh -1.79 1.04 -1.92; Rh 0.96 2.70 0.46; Rh -3.13 0.28 0.25; Rh -1.74 2.67 0.26; Rh 2.28 -1.30 -1.99; O -1.56 -1.92 2.23; O -0.45 2.69 1.99; O 1.45 -2.13 2.51; O -2.98 0.38 2.19; Si -2.05 -0.63 3.06; O -0.80 0.23 3.65; Rh -3.11 -1.30 -1.88; Rh -0.39 3.37 -1.87; O 2.38 2.34 1.97; O 3.53 0.04 1.95; Rh 3.61 -2.10 0.12; Rh 0.94 -3.62 -1.96; Rh 0.92 -0.51 -4.12; Rh 3.63 1.05 -1.99; O 1.78 0.41 3.89; Si 2.87 1.19 2.99; Rh -0.35 -4.33 0.26; Rh -1.75 -3.62 -1.84; Rh 2.25 3.37 -1.93; Rh -1.76 -0.51 -4.11; Rh -0.42 1.82 -4.10; Rh 3.50 -1.84 2.57; Si 0.40 0.12 4.70; Rh -3.07 3.33 -1.93; Rh 4.94 0.31 0.21; Rh -4.45 1.02 -1.93; Si -0.41 3.95 3.05; Rh -0.42 -2.85 -4.11; Si 1.53 -3.68 3.07; Rh 2.27 1.82 -4.13; Rh -4.39 2.59 0.17; O -2.86 -1.17 4.36; Rh -3.10 1.82 -4.13; Rh 2.27 -2.84 -4.13; Rh 4.97 -1.29 -1.97; Rh 3.62 -0.51 -4.12; O 0.35 -1.32 5.45; O -1.15 3.48 4.41; O 1.05 4.45 3.50; Rh -5.79 0.28 0.17; Rh -3.09 -2.83 -4.12; Rh 0.92 4.14 -4.08; O 4.02 1.77 3.93; O 0.31 1.24 5.87; O -3.58 3.32 3.55; Rh -4.44 -0.51 -4.12; O -5.51 2.30 1.85; O 5.54 -1.77 2.36; Rh -0.42 0.26 -6.31; Si -2.65 3.23 4.94; O -2.84 1.77 5.55; Rh 6.26 -1.94 0.30; Rh 0.92 -2.07 -6.31; Si -4.32 -1.14 5.00; Rh 2.27 0.26 -6.31; O -1.26 -3.42 5.78; O 1.93 3.32 5.68; Rh -1.76 -2.06 -6.31; Rh 0.92 2.59 -6.32; Si -0.51 -2.18 6.53; Rh -3.10 0.25 -6.32; Rh -1.76 2.59 -6.32; Rh 4.97 -2.83 -4.14; O 4.62 -0.31 5.40; Si 1.03 2.42 6.68; Rh -5.80 1.82 -4.15; O 3.66 -2.61 6.01; O -1.69 -1.34 7.24; Rh 3.61 -2.07 -6.32; O -4.35 -0.22 6.32; Si -3.67 1.15 6.80; O -5.98 2.80 4.36; Si 4.18 -1.21 6.67; Rh 4.95 0.26 -6.32; O -0.15 3.28 7.37; O 2.98 -0.51 7.49; Rh -4.45 2.58 -6.32; O 0.49 -2.69 7.69; O 2.00 1.89 7.83; O -2.67 0.91 8.04; Rh -5.80 0.26 -6.33; Rh -0.42 -1.30 -8.52; Rh 0.92 1.03 -8.52; Rh -1.77 1.03 -8.51; Si -1.88 -0.41 8.55; Rh 2.27 -1.30 -8.49; O -4.81 2.20 7.21; Si 2.79 0.70 8.57; O -0.40 -0.09 9.10; Rh 6.31 -2.06 -6.31; Rh -0.43 3.37 -8.51; Rh -3.11 -1.30 -8.54; Si -7.47 2.36 4.83; Rh 3.61 1.03 -8.51; Si 1.42 -3.80 8.38; Rh 0.91 -3.61 -8.54; Rh -1.77 -3.63 -8.49; O 5.44 -1.41 7.66; Rh -3.13 3.35 -8.50; Rh -4.45 1.02 -8.51; Rh -7.14 2.58 -6.32; Rh 4.95 -1.30 -8.53; O 2.66 -3.08 9.12; O 4.24 1.22 9.04; O 1.99 0.24 9.89; O -2.71 -1.06 9.76; O -1.50 3.79 9.58; Si 0.51 -0.07 10.43; Rh 0.94 -0.51 -10.73; Si 6.20 -2.59 8.47; Rh -1.76 -0.52 -10.67; Rh -0.41 1.83 -10.67; Rh -0.42 -2.83 -10.72; Rh 2.25 1.82 -10.74; Rh -7.14 1.03 -8.52; Si -4.22 -0.91 10.33; Rh 3.60 -0.52 -10.66; Rh -3.13 1.82 -10.68; Rh 2.22 -2.84 -10.73; Si 1.96 4.44 10.28; Si 3.77 -3.23 10.28; O 0.63 -1.46 11.30; O -6.08 2.29 9.45; Rh 0.91 4.14 -10.67; O 1.80 3.00 10.97; O -0.22 0.99 11.46; Rh -3.11 -2.82 -10.73; Rh -4.46 -0.49 -10.74; O -2.99 2.42 11.16; O -4.58 0.45 11.09; O 3.61 -1.95 11.31; O 7.51 -2.07 9.25; O -0.65 -3.79 11.53; Rh 4.93 -2.84 -10.75; Rh -5.84 1.82 -10.73; O 4.98 0.23 11.43; Rh -0.39 0.32 -12.75; Rh 2.30 0.25 -12.87; Rh 2.16 -1.92 12.78; Rh -1.79 -2.03 -12.87; Rh -1.76 2.59 -12.84; Rh -3.08 0.25 -12.86; Rh 2.14 2.77 12.95; Rh 3.57 -2.14 -12.87; Rh -4.46 -2.09 -12.85; Rh -4.48 2.51 -12.82; Rh -5.83 0.27 -12.86; Rh 6.23 -2.07 -12.83; Rh -7.20 2.56 -12.85"}, "run_times": ["relaxations with the learned potential PET-MAD, which propose the guest's sites, 3 runs (108 to 160 atoms): 82 to 1,269 s each on 16 vCPUs (AMD EPYC).", "r²SCAN relaxation, 4 runs (108 to 109 atoms): 141 to 463 s each on 8 vCPUs (AMD EPYC, Intel Xeon).", "r²SCAN single point, with a search for lower electronic states, in the DFT code, 2 runs (108 to 160 atoms): 40 to 138 s each on one H100.", "r²SCAN single point, with a search for lower electronic states, in the DFT code, 9 runs (108 to 160 atoms): 493 to 2,691 s each on 16 vCPUs (AMD EPYC, Intel Xeon).", "PBEsol stresses of the perfect crystal, for its lattice, in the DFT code (1 atoms): 6 s on 16 vCPUs (AMD EPYC).", "PBEsol single point, with a search for lower electronic states, in the DFT code (108 atoms): 196 s on 16 vCPUs (AMD EPYC).", "PBEsol single point, with a search for lower electronic states, in the DFT code, 6 runs (108 to 160 atoms): 26 to 63 s each on one H200.", "RPBE stresses of the perfect crystal, for its lattice, in the DFT code (1 atoms): 5 s on 16 vCPUs (AMD EPYC).", "RPBE single point, with a search for lower electronic states, in the DFT code (108 atoms): 291 s on 16 vCPUs (Intel Xeon).", "RPBE single point, with a search for lower electronic states, in the DFT code, 3 runs (108 to 160 atoms): 22 to 65 s each on one H100.", "r²SCAN relaxation (160 atoms): 19 s on one H100.", "r²SCAN relaxation, 10 runs (160 to 161 atoms): 299 to 590 s each on 16 vCPUs (AMD EPYC, Intel Xeon).", "r²SCAN single point, with a search for lower electronic states, in the DFT code, 3 runs (160 atoms): 61 to 200 s each on one H200.", "RPBE single point, with a search for lower electronic states, in the DFT code, 3 runs (160 atoms): 31 to 114 s each on one H200.", "r²SCAN relaxation, 8 runs (160 to 161 atoms): 48 to 219 s each on one H200."]}